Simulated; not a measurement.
{"formula": "CaVSeO6", "space_group": "P-31c", "property": "altermagnetism and spin splitting", "method": {"name": "r²SCAN", "program": "dft", "known_error": "Its classing of a given order agreed with a second analysis for all 137 antiferromagnets in our tests, so it is as sure as the calculated order and structure."}, "notes": ["These values belong to the calculated collinear order, which may well not be the real one, and another order would have others.", "The remaining notes are on the crystal's structure and ground state.", "r²SCAN can choose the wrong magnetic order, or give one to a crystal that really has none."], "caution": "The crystal's structure or ground state is in some doubt; see the notes after the results.", "values": {"is_altermagnet": false, "largest_spin_moment_within_a_sphere_μB": 0.71}, "structure": {"cell": {"a": 4.958, "c": 9.994}, "sites": [["Ca", "2b", 0, 0, 0], ["V", "2c", "1/3", "2/3", 0.25], ["Se", "2d", "2/3", "1/3", 0.25], ["O", "12i", 0.0164, 0.3907, 0.6464]], "relaxed_in": "r²SCAN", "starting_structure": "a calculated one from the Alexandria database"}, "ground_state": {"method": "r²SCAN", "program": "dft", "energy_above_hull_meV_per_atom": 140, "magnetic_order": "antiferromagnetic"}, "notes_on_the_results": {"notes": ["In the calculated order, spins are opposed in 2/3 of the V–V pairs at 4.96 Å and in half at 5.76 Å. The real crystal's pattern can be another.", "It isn't an altermagnet, since a translation takes one spin's atoms to the other's, which makes the two spins' bands the same at every k-point. None of the orders that were searched is one.", "The remaining notes are on the crystal's structure and ground state.", "In its magnetic order, a distortion strains the crystal by up to 0.2%, which is averaged out in the structure that is given.", "Without a U, the gap in r²SCAN of a compound with moments on an open d shell can be several times too narrow."]}}